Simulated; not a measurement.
{"film": "amorphous In–Ga oxide (In:Ga = 2:1)", "defect": "one added H", "series": "Added H atoms in amorphous In–Ga oxide (In:Ga = 2:1), from site to site", "method": "Plane-wave PAW DFT in our DFT code, at the one k-point (¼, ¼, ¼) and at the film's own fixed lattice. r²SCAN found the structures, with the middle of a smooth cutoff at 330 eV in the searches and then at 540 eV. HSE06, DD-PBE0 and HISS are single points at those structures, at 510 eV. DD-PBE0 has 1/ε∞ = 0.259 of exact exchange, by the film's calculated ε∞, and HISS is a double range-separated hybrid. An even number of electrons was relaxed without spin, and then tested for a lower magnetic state in r²SCAN, but in the hybrids only at saddles with a narrow gap. \"HSE06, relaxed\" is no single point, but has each structure converged again in HSE06. At each charge DFT relaxed starting structures about the site, and for a full shell that stayed there a learned potential proposed more. The lowest form at the site was taken, which needn't be the lowest in the cell. Where hops were searched, it then settled, step by step, into any lower minimum that it reaches with its electrons kept, either over less than 0.2 eV or, if that minimum is no hop away, by a way no higher than its lowest hop. Values are for the settled form unless they say otherwise. H was searched throughout one sphere, of radius 3.5 Å about an O, so its forms lie at different places. At +1 it's a hydroxyl. At −1 it was searched as H⁻ on metal, and separately as a hydroxyl beside two electrons that metals trap within 4.2 Å of the H, and a level takes the lower of those in each method unless it says otherwise. That second search mostly began by drawing two metals together as the O between them made way. It had no learned potential, hops or settling, so how fast its form arises is unknown, and charge 0 wasn't started from it. A formation energy has the Fermi level at the conduction edge, counts O from ½O₂ and H from ½H₂ at rest, and has Kumagai and Oba's correction for a charge's images. A level (q/q′) is the Fermi level at which those charges tie. Levels are counted from the same method's conduction edge in the perfect cell, with its atoms at rest, so a negative one is in the gap and a positive one in the band. That edge is at Γ, from a 2×2×2 mesh. Electrons that spread over more than a quarter of the atoms are the band's, and give no value. Atoms' shares and charges, lengths and harmonic wavenumbers are r²SCAN's. A free energy adds the ideal gas and three modes for each atom that comes or goes, and no other change in the film's vibrations or edges. To see whether the glass itself had relaxed, each full shell's form was undone, with any missing O put back in the best of up to 25 holes. A form one hop away wasn't, and may include such a gain. It's the end of one of the lowest few hops, and others may end lower. In, Ga and Zn count as bonded to O within 2.65, 2.35 and 2.5 Å, and to H within 2.45, 2.2 and 2.25. A bond to O is broken or made if it passes that by 0.15 Å on both sides. Coordinates are in Å from the O, the vacant site, the H or the middle of two H.", "film's_making": "The film is modelled by 8 cubic, periodic and stoichiometric cells of 180 atoms, with no surface and no hydrogen of their own. A learned potential cooled each from a melt, at 10 K/ps from 1,900 to 700 K, at no pressure. r²SCAN relaxed the cells to zero pressure, though a cube keeps a shear stress of about 1 GPa, and aged them: it put a vacancy (neutral, and +2) or a proton at each O, or a hydride beside each metal atom, relaxed, undid that and relaxed again, and kept any form that was over 0.04 eV lower with no O–O or metal–metal bond. A wider search can still find lower ones. A sputtered or ALD film isn't made so, and its structure may differ.", "known_errors": "At 34 sites r²SCAN's search was repeated with twice the effort and another seed. Of their 60 forms, 49 kept their energy within 0.05 eV. Seven came out lower, by up to 0.4 eV (about 30% of r²SCAN's gap), and four higher, by up to 0.75. Forms in five compositions were relaxed again in cells eight times as large, in r²SCAN at the lower cutoff and with no new search. Some bare vacancies then gave their electrons to the band, and fell by 0.4 to 1.5 eV (30% of r²SCAN's gap or more), so the small cell can hold forms that a film wouldn't. They were all three neutral ones whose filled level lay within 0.3 eV of the conduction edge, three of 13 from there to 0.7, and seven of nine at +1 within 0.6, but none of 13 deeper forms. With electrons kept at the defect, 39 levels moved by 0.05 eV (root mean square; 4% of that gap), and 81 formation energies by 0.06, but 20 others, in which more than five atoms move over 0.5 Å, by 0.18 (15%). At the same structures, 16 r²SCAN levels differed in VASP by 0.04 eV, and 40 formation energies by 0.07 (root mean squares; 3 and 5% of the gap). From each method's conduction edge, 29 levels lay on average 0.57 eV higher in r²SCAN than in the RPA with G₀W₀'s edge, and 0.40 higher in HSE06 (19 and 14% of G₀W₀'s gap). DD-PBE0's and HISS's differed from the RPA's by 2 and 5% of it (root mean squares), though their gaps are 17% wider. Those tests were made before the hydroxyl was searched at −1. With about twice the starts its energy stayed within 0.05 eV at 17 of 24 sites, fell at six, by up to 0.3 eV (about 25% of r²SCAN's gap), and rose at one, by 0.4. A site then also starts from the whole cell's other minima, which lowered about one in eight, by a median of 0.3 eV and up to 1.2. Others may be missed by as much. In cells eight times as large, 20 forms with two electrons trapped beside one H were relaxed again too. Five of the nine whose filled level lay over r²SCAN's conduction edge or within 0.3 eV of it gave them to the band, but none of 11 deeper ones. With their electrons kept, their levels moved by 0.05 eV (root mean square; 3% of r²SCAN's gap). With the hydroxyl, 13 r²SCAN levels differed in VASP by 0.02 eV (2% of the gap), and 11 lay on average 0.57 eV over the RPA's, HSE06's 0.36 over, DD-PBE0's 0.04 under and HISS's 0.06 over (19, 12, 1 and 2% of G₀W₀'s gap). The correction for images puts its whole charge at the H, which by a model of two point charges lowers its level by about 0.02 eV.", "lab_check": "We found no measured thermodynamic level or formation energy of this defect in an amorphous film, so those and their trends with composition are unchecked. r²SCAN and HSE06 make H a shallow donor in crystalline ZnO, In₂O₃ and β-Ga₂O₃, as H or muonium is observed to be, while DD-PBE0 and HISS put its (+1/−1) level 0.3 eV under β-Ga₂O₃'s conduction edge. In dense amorphous InGaZnO₄ each method makes the lowest H⁺ stabler than the lowest H⁻ up to the conduction edge, in all eight cells, and in HSE06 no neutral atom was stable at any of 58 sites, as measured carriers and muons imply. A hydroxyl beside two trapped electrons, which was searched after that check, is stabler than the cell's lowest H⁺ at the edge in one of them in DD-PBE0 and HISS, and in none in r²SCAN or HSE06. With no bar set, H⁻'s filled level there (at the 50 or so sites where it stood out from the valence band) was on average 27% shallower in HSE06 than a measured state that grows with H but may be OH's, and 3 to 6% deeper in HISS and DD-PBE0. Five of hydrogen's harmonic wavenumbers in crystalline ZnO and In₂O₃ were 5.3% from measured ones in r²SCAN (root mean square, with the stretches' anharmonicity taken out), which just misses our bar of 5%. HSE06's gap of amorphous InGaZnO₄ is 21% under measured ones, and DD-PBE0's and HISS's are 8 to 9% over.", "cell": {"atoms": "In48 Ga24 O108", "side_Å": 13.25, "film's_density_g/cm³": 6.44}, "site": "cell 1, site 134, an O that was chosen at random, apart from its cell's others", "cell's_gap_eV": {"r²SCAN": 1.44, "HSE06": 2.44, "DD-PBE0": 3.22, "HISS": 3.4, "HSE06, relaxed": 2.55}, "calculated_static_permittivity_in_the_correction": 14.8, "charges": [{"charge": "+1", "starting_structures": "55, of which 22 went to another place or bonding", "hydrogen_is": "a hydroxyl", "hydrogen": [{"nearest_O_Å": 0.97, "next_O_Å": 2.21, "between_those_O_Å": 2.84, "nearest_O's_metals": "In at 2.31 Å (6 O), In at 2.36 Å (6 O), In at 2.45 Å (6 O)", "Bader_charge_e": 0.57}], "from_the_chosen_site_Å": 3.17, "film's_change": {"furthest_move": "Ga by 1.99 Å", "move_over_0.5_Å": "1 Ga, 1 O and 1 In", "bonds_broken": "2 In–O and 2 Ga–O", "bonds_made": "3 In–O and 2 Ga–O"}, "atoms_within_3.5_Å_xyz": "H 0.00 0.00 0.00; O -0.29 -0.67 -0.63; O -1.22 1.80 0.42; O 1.31 1.75 -1.24; In 0.61 0.25 -2.54; In -2.39 0.55 -1.04; O 1.03 0.88 2.42; In 0.28 -2.74 0.35; Ga -0.51 1.84 2.11; O -0.68 -1.89 2.12; O 1.91 -1.89 1.41; Ga 1.02 -0.97 2.77; O -1.21 1.53 -2.59; O 2.30 -1.05 -2.05; In -0.36 3.12 -1.01; O -3.22 -0.65 0.42", "H's_wavenumbers_cm⁻¹": [3674, 895, 700], "formation_energy_eV": {"r²SCAN": -1.14, "HSE06": -0.84, "DD-PBE0": -0.51, "HISS": -0.41, "HSE06, relaxed": -0.77}, "of_which_the_images'_correction_in_r²SCAN_eV": 0.09, "to_add_for_a_free_energy_eV": {"for its H, against 0.05 bar of H₂": {"100 °C": 0.44}}}, {"charge": "0", "searched_without": "any start from the hydroxyl beside trapped electrons, which with one electron may be a form too, and the lowest", "starting_structures": "2, of which 2 gave electrons to the conduction band", "no_form": "r²SCAN found none here, and the hybrids weren't tried."}, {"charge": "−1", "searched_as": "H⁻ on metal", "starting_structures": "45, of which 9 went to another place or bonding and 8 gave electrons to the conduction band", "hydrogen_is": "H on metal", "hydrogen": [{"nearest_O_Å": 2.637, "its_metals": "In at 1.88 Å (4 O), In at 1.92 Å (4 O)", "Bader_charge_e": -0.45}], "from_the_chosen_site_Å": 3.99, "film's_change": {"furthest_move": "O by 1.63 Å", "move_over_0.5_Å": "3 O", "bonds_broken": "2 In–O", "bonds_made": "1 In–O and 1 Ga–O"}, "atoms_within_3.5_Å_xyz": "H 0.00 0.00 0.00; In -1.42 1.22 -0.12; In 1.60 -0.81 0.68; O 0.06 -2.08 1.61; O 2.35 1.15 0.66; O 0.13 2.70 0.09; O -1.04 -2.12 -1.32; O -2.61 -0.09 1.02; In -1.87 -2.05 0.58; O 1.47 0.36 -2.46; In 1.72 2.09 -1.25; O -1.77 1.06 -2.21; O 2.11 -2.11 -0.84; O -0.20 0.74 3.06; In 0.93 2.31 2.16", "H's_wavenumbers_cm⁻¹": [1562, 792, 606], "highest_filled_Kohn–Sham_level_with_over_8%_on_H,_where_near_or_over_the_valence_edge_eV": {"HSE06": -2.03, "DD-PBE0": -2.8, "HISS": -2.91, "HSE06, relaxed": -2.1}, "formation_energy_eV": {"r²SCAN": 1.29, "HSE06": 1.18, "DD-PBE0": 0.83, "HISS": 0.82, "HSE06, relaxed": 1.15}, "of_which_the_images'_correction_in_r²SCAN_eV": 0.09, "to_add_for_a_free_energy_eV": {"for its H, against 0.05 bar of H₂": {"100 °C": 0.3}}}, {"charge": "−1", "searched_as": "a hydroxyl beside two trapped electrons", "starting_structures": "94, of which 65 gave electrons to the conduction band and 16 went to another place or bonding", "hydrogen_is": "a hydroxyl", "hydrogen": [{"nearest_O_Å": 1.006, "next_O_Å": 1.7, "between_those_O_Å": 2.69, "nearest_O's_metals": "Ga at 1.97 Å (4 O), In at 2.32 Å (4 O), In at 2.41 Å (6 O)", "Bader_charge_e": 0.6}], "trapped_electrons": {"of_the_highest_filled_level": "In with 4 O has 23% (and gains 0.72 e), In with 4 O has 13% (and gains 0.36 e)", "closest_of_those_metals": "In–In at 2.79 Å, against 3.34 in the perfect film"}, "from_the_chosen_site_Å": 2.53, "film's_change": {"furthest_move": "O by 1.93 Å", "move_over_0.5_Å": "2 O and 1 In", "bonds_broken": "1 In–O", "bonds_made": "1 In–O"}, "atoms_within_3.5_Å_xyz": "H 0.00 0.00 0.00; O 0.90 0.06 -0.44; O -1.38 0.19 0.98; Ga 0.58 1.52 -1.72; In 1.55 0.45 1.75; Ga -2.36 0.33 -0.52; O -1.25 1.22 -1.90; O -0.54 -2.51 0.39; In 0.88 -2.23 -1.19; Ga -1.33 -1.51 1.80; O 0.58 -1.28 2.42; O -0.15 -1.48 -2.95; O -2.67 -1.13 -1.59; In -0.71 1.57 2.94", "H's_wavenumbers_cm⁻¹": [2932, 1239, 1042], "trapped_electrons'_Kohn–Sham_level_eV": {"r²SCAN": -0.39, "HSE06": -0.97, "DD-PBE0": -1.69, "HISS": -1.52}, "formation_energy_eV": {"r²SCAN": 1.59, "HSE06": 1.32, "DD-PBE0": 0.98, "HISS": 0.99}, "of_which_the_images'_correction_in_r²SCAN_eV": 0.08, "to_add_for_a_free_energy_eV": {"for its H, against 0.05 bar of H₂": {"100 °C": 0.44}}, "relaxed_at_+1,_in_r²SCAN_at_the_lower_cutoff": {"over_the_form_given_at_+1_eV": 1.3, "film's_furthest_atom_from_its_first_place_Å": 0.51}}], "level_(+1/−1)_from_the_conduction_edge_eV": {"r²SCAN": 1.21, "HSE06": 1.01, "DD-PBE0": 0.67, "HISS": 0.61, "HSE06, relaxed": 0.96}, "that_level_with_each_form_at_−1_eV": {"searched as H⁻ on metal": {"r²SCAN": 1.21, "HSE06": 1.01, "DD-PBE0": 0.67, "HISS": 0.61, "HSE06, relaxed": 0.96}, "searched as a hydroxyl beside two trapped electrons": {"r²SCAN": 1.37, "HSE06": 1.08, "DD-PBE0": 0.74, "HISS": 0.7}}, "stable_charge_at_the_conduction_edge,_before_any_hop": {"r²SCAN": "+1", "HSE06": "+1", "DD-PBE0": "+1", "HISS": "+1", "HSE06, relaxed": "+1"}, "those_methods_agree_on_it": true, "notes": ["At charge +1, the film doesn't go back once the defect is undone, but in r²SCAN stays 0.64 eV over where it began.", "In the first form at −1, it settled outside the places or the bonding that were searched, and the values are for where it went.", "In the first form at −1, the film doesn't go back once the defect is undone, but in r²SCAN stays 0.53 eV over where it began.", "In the second form at −1, relaxing in HSE06 led to another structure, with a move of 0.5 Å, so that has no value."], "note_on_the_runs": "A run of rough relaxations has up to four, with the time of all and the steps of the longest.", "run_times": ["rough r²SCAN relaxations of a search, in our DFT code, 30 runs (180 to 181 atoms): 71 to 676 s each on 8 vCPUs (AMD EPYC, Intel Xeon).", "relaxations with a learned potential, and not DFT, 2 runs (181 atoms): 4 to 10 s each on one shared H100.", "rough r²SCAN relaxations of a search, in our DFT code, 29 runs (180 to 181 atoms): 104 to 2,731 s each on 4 vCPUs (AMD EPYC, Intel Xeon).", "r²SCAN relaxation and single point, in our DFT code, 5 runs (180 to 181 atoms): 182 to 313 s each on 8 vCPUs (AMD EPYC, Intel Xeon).", "single points in HSE06, DD-PBE0, HISS, with the search for lower states, in our DFT code, 2 runs (181 atoms): 43 to 48 s each on one H100.", "HSE06 relaxation and single point, in our DFT code, 2 runs (181 atoms): 25 to 28 s each on one H100.", "r²SCAN force constants by finite differences, in our DFT code, 3 runs (181 atoms): 304 to 1,267 s each on 8 vCPUs (AMD EPYC, Intel Xeon).", "single points in HSE06, DD-PBE0, HISS, with the search for lower states, in our DFT code, 2 runs (180 to 181 atoms): 39 to 48 s each on one H200.", "HSE06 relaxation and single point, in our DFT code, 2 runs (180 to 181 atoms): 22 to 24 s each on one H200.", "the molecule H₂ in each method, in our DFT code (2 atoms): 61 s on one H200.", "rough r²SCAN relaxations of a search, in our DFT code (180 atoms): 18 s on one H200.", "r²SCAN relaxation and single point, in our DFT code (180 atoms): 16 s on one H200.", "single points in r²SCAN, HSE06, DD-PBE0, HISS, with the search for lower states, in our DFT code (180 atoms): 141 s on one H200.", "single points in HSE06, with the search for lower states, in our DFT code (180 atoms): 38 s on one H200."]}